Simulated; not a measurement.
{"formula": "CsZn2(BO3)F2", "space_group": "R32", "property": "band gap", "method": {"name": "HSE06, without phonons or spin–orbit coupling, but for the values that name the coupling", "program": "dft", "known_error": "In our tests on crystals other than halides to which it gave 4 to 6 eV, HSE06 missed 14 measured band gaps by 0.4 eV on average, nearly always too narrow, and 28 edges of absorption by as much, either way."}, "notes": ["HSE06's band edges were sought on its k-mesh, at points where the ground state's bands lie at or near their edges, and where its own levels pointed to a narrower gap. So a place that symmetry doesn't fix is usually taken from those bands, and is only rough.", "Coordinates of k are in the reciprocal axes of the conventional cell."], "structure": {"cell": {"a": 4.964, "c": 22.202}, "sites": [["Cs", "3a", 0, 0, 0], ["Zn", "6c", 0, 0, 0.199], ["B", "3b", 0, 0, 0.5], ["O", "9e", 0.2765, 0, 0.5], ["F", "6c", 0, 0, 0.2834]], "relaxed_in": "r²SCAN", "starting_structure": "a calculated one from the Open Quantum Materials Database"}, "values": {"band_gap_eV": 5.48, "gap_type": "indirect", "valence_top_at": "near k = (0.33, 0.33, 0)", "conduction_bottom_at": "Γ", "least_direct_gap_eV": 5.99, "least_direct_gap_at": "Γ", "band_gap_with_spin_orbit_eV": 5.48}, "ground_state": {"method": "r²SCAN", "program": "dft", "energy_above_hull_meV_per_atom": 14, "band_gap_eV": 4.1, "magnetic_order": "none"}, "notes_on_the_results": {"notes": ["Spin–orbit coupling doesn't change the gap in r²SCAN on this structure, and so is taken not to change HSE06's."]}, "run_times": {"this_property": ["HSE06 single point with band energies (9 atoms, 32 k-points, bands at 1 k-point): 10 s on 16 vCPUs (Intel Xeon).", "r²SCAN+SOC single point with band energies (9 atoms, 64 k-points, with a search for the band edges over many further k-points): 15 s on 16 vCPUs (Intel Xeon).", "Together these used 6.7 vCPU-minutes.", "Of these, the runs added for a study of the band edges with spin–orbit coupling (methods run: r²SCAN+SOC) used 4.0 vCPU-minutes.", "A calculation may also rest on runs that weren't added for it."]}}